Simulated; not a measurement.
{"formula": "Y2C2F", "space_group": "C2/c", "property": "relaxed structure and formation energy", "method": {"name": "r²SCAN", "program": "dft", "known_error": "On compounds other than oxides and halides in our tests, it missed measured formation enthalpies by 0.06 eV per atom and volumes by 1.6% on average. Its competing phases and elements may have used any of our builds. Put on one zero, their energies agreed within 0.13 meV per atom in nine of ten, but about one magnetic run in fifty ended in another state."}, "notes": ["A learned potential took the relaxation's first steps, and DFT finished it. No distortion of lower symmetry was looked for, except any that an order of spins or orbitals brings, so the crystal may be unstable against one.", "The hull is built from a list of measured and predicted phases of these elements, in the same method. Most of those were relaxed by a learned potential and then loosely by DFT, which in a few left the potential's cell as it was.", "In our tests the cohesive energies of 22 transition metals missed by 0.4 eV per atom on average, and a compound carries its elements' errors in proportion.", "The states at the Fermi level are averaged over about 0.1 eV.", "The formation energy is relative to hcp Y (ferromagnetic in r²SCAN, unlike the real metal; the moments lower that metal by about 40 meV per Y atom), graphite and F₂ molecules.", "Our list of phases has no other structure of this formula, so none was compared."], "values": {"formation_energy_eV_per_atom": -1.479, "energy_above_hull_meV_per_atom": 105, "cohesive_energy_eV_per_atom": 6.35, "band_gap_eV": 0.0, "states_at_fermi_level_per_eV_per_atom": 0.24, "unenhanced_sommerfeld_coefficient_mJ_per_K2_per_mol_of_atoms": 0.57, "density_g_per_cm3": 4.59, "volume_Å3_per_atom": 15.97, "magnetic_order": "none", "dimensions_of_bonding": 3, "is_polar": false, "nearest_neighbours_Å": {"C–C": 1.38, "Y–C": 2.3, "Y–F": 2.43}, "neighbours": {"Y": "5 C at 2.30 to 2.70 Å and 2 F at 2.43 and 2.46 Å", "C": "1 C at 1.38 Å and 5 Y at 2.30 to 2.70 Å", "F": "4 Y (2 at 2.43 and 2 at 2.46 Å)"}, "shortest_distances_of_other_pairs_Å": {"Y–Y": 3.44}, "lowest_mixture_of_other_formulas": [{"formula": "Y2CF2", "space_group": "P-3m1", "share_of_atoms": 0.5, "formation_energy_eV_per_atom": -2.704, "structure_is_by_analogy": true}, {"formula": "Y3C4", "space_group": "P4/mnc", "share_of_atoms": 0.28, "formation_energy_eV_per_atom": -0.475, "structure_is_from": "the Materials Project"}, {"formula": "Y4C7", "space_group": "P2_1/c", "share_of_atoms": 0.22, "formation_energy_eV_per_atom": -0.451, "structure_is_from": "the Materials Project"}], "energy_above_that_mixture_meV_per_atom": 105}, "structure": {"cell": {"a": 12.503, "b": 4.274, "c": 6.318, "beta": 108.88}, "sites": [["Y", "8f", 0.1425, 0.1779, 0.111], ["C", "8f", 0.2189, 0.3763, 0.5148], ["F", "4e", 0, 0.9532, 0.25]], "relaxed_in": "r²SCAN", "before_relaxation": {"source": "a calculated one from the Alexandria database", "space_group": "C2/c", "cell": {"a": 12.716, "b": 4.273, "c": 6.351, "beta": 108.83}, "sites": [["Y", "8f", 0.1438, 0.1765, 0.1112], ["C", "8f", 0.2192, 0.3767, 0.5146], ["F", "4e", 0, 0.9569, 0.25]]}}, "notes_on_the_results": {"notes": ["Through its 5 C and 2 F, Y shares faces with 4 Y, edges with 4 Y, and corners with 6 Y.", "No lower state came from starting with parallel spins.", "Its electrons could fill whole bands, but these overlap the next by at least 0.71 eV."]}, "run_times": {"relaxation_and_ground_state": ["The learned potential PET-MAD, first guess at the structure, which DFT may not use (10 atoms): 10 s on 4 vCPUs (Intel Xeon).", "r²SCAN single point, 2 runs (10 atoms): 8 s (72 k-points, spin-polarised) and 9 s (225 k-points, light settings) on 4 vCPUs (AMD EPYC).", "r²SCAN single point, 3 runs (10 atoms): from 6 s (225 k-points, spin-polarised, light settings) to 9 s (576 k-points) on 16 vCPUs (AMD EPYC), summing to 21 s.", "r²SCAN relaxation (10 atoms, 240 k-points, 6 steps): 10 s on 16 vCPUs (AMD EPYC).", "r²SCAN single point with band energies (10 atoms, 300 k-points, bands at 400 k-points): 10 s on 16 vCPUs (AMD EPYC).", "Together these used 13 vCPU-minutes."]}}